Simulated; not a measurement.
{"formula": "Y5Si3", "space_group": "P6_3/mcm", "property": "pair of antisites", "of": {"defect": "Si and Y on each other's sites", "charge": 0}, "method": {"name": "r²SCAN supercell, relaxed in a fixed cell", "program": "dft", "known_error": "It wasn't checked against measurement; in seven tests a larger cell changed it by up to 0.34 eV, and may change it by more where the two atoms aren't neighbours or leave their sites."}, "notes": ["Two nearby atoms of unlike elements, from among Si and Y, were exchanged in a supercell of 48 atoms that repeats every 10.6 Å, and all atoms were relaxed in the fixed cell.", "An element's sites are numbered in the order in which the structure lists them."], "caution": "The crystal's structure or ground state is in some doubt; see the notes after the results.", "structure": {"cell": {"a": 8.455, "c": 6.401}, "sites": [["Y", "4d", "1/3", "2/3", 0], ["Y", "6g", 0.2435, 0, 0.25], ["Si", "6g", 0.6062, 0, 0.25]], "relaxed_in": "r²SCAN", "starting_structure": "a calculated one from the Materials Project"}, "values": {"energy_to_exchange_two_nearby_atoms_eV": 5.79}, "ground_state": {"method": "r²SCAN", "program": "dft", "energy_above_hull_meV_per_atom": 0, "magnetic_order": "none"}, "notes_on_the_results": {"notes": ["The cheapest pair that stays exchanged is Si–Y1 (5.46 Å), whose exchange takes 5.79 eV.", "The mean distance to the atoms that were nearest to each site goes from 3.01 to 3.19 Å with Y on Si's site and from 3.09 to 3.27 Å with Si on Y1's site. The distances that shorten by 0.4 Å or more, to under 3.6 Å, are 2 Si–Y from 3.65 to 2.98 Å, 2 Si–Y from 3.64 to 3.07 Å and 2 Si–Si from 3.05 to 2.40 Å. One Si atom moves by 1.1 Å.", "A learned potential (PET-OMat) gave DFT its first guesses, and found no other low minimum by pushing the atoms around this pair, leaving aside any in which it goes back. Also relaxed: Si–Y1 (6.12 Å), 0.37 eV higher. Si–Y1 (3.05 Å) doesn't count, since on relaxing one of the two atoms goes back to its own site. Si–Y2 (2.91 Å), Si–Y2 (3.07 Å) and Si–Y2 (3.44 Å) don't count, since in that potential one of the two atoms goes back to its own site.", "The remaining notes are on the crystal's structure and ground state.", "Learned potentials relaxed some other structures of this formula and put them higher, and DFT didn't calculate them, so one may still be lower."]}, "run_times": {"this_property": ["The learned potential PET-OMat, relaxations of a supercell with an antisite pair, 2 runs (48 atoms, 3 defect positions): 42 to 47 s each on 16 vCPUs (AMD EPYC).", "r²SCAN relaxation in a fixed cell, 4 runs (48 atoms, 3×3×3 k-mesh): from 3.2 min (4 steps) to 18 min (23 steps) on 16 vCPUs (AMD EPYC), summing to 37 min.", "r²SCAN single point, 3 runs: from 59 s (16 atoms, 336 k-points) to 4.7 min (48 atoms, 112 k-points) on 16 vCPUs, summing to 8.7 min.", "r²SCAN single point (16 atoms, 81 k-points): 20 s on 4 vCPUs (AMD EPYC).", "Together these used 13 vCPU-hours.", "Its runs, timed or not, include those on the perfect crystal."]}}